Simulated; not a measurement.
{"formula": "NaFeAs", "space_group": "P4/nmm", "property": "lattice thermal conductivity", "of": {"temperature_K": 300}, "method": {"name": "the phonons' Boltzmann equation with three-phonon, four-phonon and isotope scattering but none by spins, and wave-like tunnelling between branches, on forces from r²SCAN", "program": "The DFT code, phono3py 4.13 and FourPhonon 1.3, with our own scripts for the force constants", "known_error": "In our test of r²SCAN near 300 K on 44 crystals that are bonded in three dimensions, it lay typically 13% above single crystals' measured values and 50% above polycrystals', and one in ten was off by a factor of 2. None of those was a metal or a magnet, or held hydrogen."}, "notes": ["The crystal is taken as perfectly ordered, and any mixing of its elements on one kind of site, as in a solid solution, would usually lower the conductivity, and greatly if their masses differ widely.", "The conductivity is a mean over directions, for the perfect lattice as it is at 0 K, whether or not that survives to this temperature.", "The force constants were fitted to the forces in 54 randomly displaced supercells, with Born charges found by perturbation theory with PBEsol+U, on the crystal as relaxed in that, with a U of 3.5 eV on Fe.", "The strongest bonds set the cubic forces' share, which says little of a loosely held atom.", "The carriers' medians are weighted by the heat that each mode carries, and that of the free path needn't be the product of the other two. These medians follow whichever modes still carry the heat, so more scattering can raise them.", "The carriers' speed along a direction is only its part that way, and the figures that name no direction are of the mean.", "Branches are counted from the lowest at each wavevector.", "The phonons' mesh has 2,025 wavevectors, and a listed mode's share of the heat is that of all its equivalent wavevectors together. The modes nearest Γ also stand for the longer waves that the mesh misses, so their shares, and those of the lowest frequencies, depend on the mesh. The four-phonon rates are sampled at random, so the lifetime and share of a mode that is scattered mostly that way can be far off.", "Tunnelling between branches is in the conductivity, and is left out of the shares of the heat and of the medians.", "The grains' walls are taken to scatter every phonon. The values by axis within one grain include tunnelling.", "The heat capacity and the diffusivity too are the vibrations' alone.", "Wavevectors q are in the reciprocal axes of the conventional cell.", "The remaining notes are on the crystal's structure and ground state.", "In square sheets of Fe in tetrahedra, r²SCAN gives moments that are too large, and often a gap. Real crystals with such sheets are mostly metals, with smaller moments or, as in FeSe and LiFeAs, no magnetic order.", "r²SCAN can choose the wrong magnetic order, or give one to a crystal that really has none."], "caution": "The crystal's structure or ground state is in some doubt; see the notes after the results.", "structure": {"origin_choice": 2, "cell": {"a": 4.044, "c": 6.919}, "sites": [["Na", "2c", 0.25, 0.25, 0.3514], ["Fe", "2a", 0.75, 0.25, 0], ["As", "2c", 0.25, 0.25, 0.7939]], "relaxed_in": "r²SCAN", "starting_structure": "a calculated one from the Materials Project"}, "values": {"conductivity_W_per_m_K": 5.1, "conductivity_by_axis_W_per_m_K": {"a": 6.2, "b": 6.2, "c": 2.8}, "isotopically_pure_conductivity_W_per_m_K": 5.1, "conductivity_in_100_nm_grains_W_per_m_K": 3.7, "conductivity_by_axis_within_one_100_nm_grain_W_per_m_K": {"a": 4.6, "b": 4.6, "c": 1.8}, "frequency_below_which_heat_is_carried_in_100_nm_grains_cm-1": {"50%": 76, "90%": 183}, "percent_of_heat_by_the_lowest_three_branches_in_100_nm_grains": 71, "lattice_thermal_diffusivity_mm2_per_s": 2.4, "isochoric_heat_capacity_MJ_per_m3_K": 2.07, "heat_carriers": {"median_free_path_nm": 21, "median_speed_km_per_s": 2.2, "median_lifetime_ps": 9.1, "percent_of_heat_capacity_that_carries_half_the_heat": 2.3}, "heat_carriers_along_the_best_direction": {"median_speed_km_per_s": 1.7, "median_lifetime_ps": 7.9, "percent_of_heat_capacity_that_carries_half_the_heat": 1.8}, "heat_carriers_along_the_worst_direction": {"median_speed_km_per_s": 1.6, "median_lifetime_ps": 14, "percent_of_heat_capacity_that_carries_half_the_heat": 0.45}, "frequency_below_which_heat_is_carried_cm-1": {"50%": 60, "90%": 168}, "percent_of_heat_by_frequency_cm-1": {"0 to 20": 7, "20 to 40": 23, "40 to 60": 19, "60 to 80": 16, "80 to 100": 11, "100 to 120": 5, "120 to 140": 3, "140 to 160": 4, "160 to 180": 4, "180 to 200": 5, "over 200": 4}, "percent_of_heat_by_branch": {"1": 24, "2": 27, "3": 27, "4": 2, "5": 4, "6": 1, "7 to 18": 15}, "modes_that_carry_the_most_heat": [{"branch": 3, "at": "q = (1/15, 0, 0)", "equivalent_wavevectors": 4, "frequency_cm-1": 26, "speed_km_per_s": 4.6, "lifetime_ps": 80, "percent_of_heat": 4.6}, {"branch": 3, "at": "q = (1/15, 0, 1/9)", "equivalent_wavevectors": 8, "frequency_cm-1": 32, "speed_km_per_s": 4.1, "lifetime_ps": 40, "percent_of_heat": 3.1}, {"branch": 2, "at": "q = (1/15, 1/15, 1/9)", "equivalent_wavevectors": 8, "frequency_cm-1": 27, "speed_km_per_s": 2.9, "lifetime_ps": 61, "percent_of_heat": 2.1}, {"branch": 2, "at": "q = (1/15, 1/15, 0)", "equivalent_wavevectors": 4, "frequency_cm-1": 24, "speed_km_per_s": 3.0, "lifetime_ps": 85, "percent_of_heat": 1.8}, {"branch": 1, "at": "q = (1/15, 0, 1/9)", "equivalent_wavevectors": 8, "frequency_cm-1": 20, "speed_km_per_s": 2.6, "lifetime_ps": 55, "percent_of_heat": 1.6}, {"branch": 3, "at": "q = (2/15, 1/15, 1/9)", "equivalent_wavevectors": 16, "frequency_cm-1": 57, "speed_km_per_s": 3.9, "lifetime_ps": 13, "percent_of_heat": 1.4}, {"branch": 1, "at": "q = (1/15, 0, 0)", "equivalent_wavevectors": 4, "frequency_cm-1": 11, "speed_km_per_s": 2.1, "lifetime_ps": 110, "percent_of_heat": 1.2}, {"branch": 3, "at": "q = (0, 0, 1/9)", "equivalent_wavevectors": 2, "frequency_cm-1": 22, "speed_km_per_s": 4.0, "lifetime_ps": 55, "percent_of_heat": 1.2}], "heat_capacity_weighted_anharmonic_linewidth_percent_of_frequency": 1.1, "cubic_forces_at_classical_thermal_displacements_percent_of_harmonic": 22, "four_phonon_percent_of_heat_carrying_phonons_scattering": 16, "tunnelling_percent_of_conductivity": 2}, "ground_state": {"method": "r²SCAN", "program": "dft", "energy_above_hull_meV_per_atom": 0, "magnetic_order": "antiferromagnetic"}, "notes_on_the_results": {"notes": ["The forces are those of the antiferromagnetic state that was calculated, at 0 K. Its spins then have less symmetry than the crystal, so the fit averages the force constants over their domains, and misses the harmonic forces by 11.4%. Heat that the spins carry is left out, and so is their scattering of phonons. That scattering would lower the lattice's part, above all where the spins are disordered. In our test at 300 K, MnF₂, MnO and MnTe, and NiO and Fe₂O₃ with a U, came out at 0.7 to 1.4 times their measured conductivities, but Cr₂O₃ at 3.4 times.", "The conductivity would be 23% higher without four-phonon scattering, and 1% lower in the relaxation-time approximation.", "Our own correction for the longest sound waves, which phono3py's mesh samples poorly, gives 8% of the conductivity.", "By the fitted force constants, the lowest optical mode at Γ is 107 cm⁻¹, moving the atoms mostly perpendicular to c, with 64% of its kinetic energy on As and 28% on Fe; and the lowest mode of the waves that double the cell, at Z, is 39 cm⁻¹, moving the atoms mostly perpendicular to c, with 51% of its kinetic energy on As and 41% on Fe. Under 40 cm⁻¹ the fit can be off by tens of cm⁻¹, and can hide a weak instability. A mode can be low because its atoms are heavy, so these shares needn't show which atom is held most loosely.", "A separate calculation of its harmonic spectrum, by frozen waves, found no imaginary mode at its own wavevectors.", "The remaining notes are on the crystal's structure and ground state.", "Learned potentials relaxed some other structures of this formula and put them higher, and DFT didn't calculate them, so one may still be lower.", "In its magnetic order, a distortion strains the crystal by up to 1.6%, which is averaged out in the structure that is given."]}, "run_times": {"this_property": ["Drawing of randomly displaced supercells: 1 s on 4 vCPUs (Intel Xeon).", "r²SCAN single point, 58 runs (spin-polarised): from 14 s (36 atoms, 6 k-points) to 65 s (60 atoms, 12 k-points) on 16 vCPUs (AMD EPYC), summing to 29 min.", "PBEsol+U single point, 3 runs (12 atoms, spin-polarised): from 9 s (48 k-points) to 18 s (160 k-points) on 4 vCPUs (AMD EPYC), summing to 42 s.", "PBEsol+U relaxation (12 atoms, 75 k-points, spin-polarised, 5 steps): 9 s on 16 vCPUs (AMD EPYC).", "PBEsol+U single point with band energies, 2 runs (12 atoms, 160 k-points, spin-polarised): 10 s (bands at 42 k-points) and 18 s (bands at 108 k-points) on 16 vCPUs (AMD EPYC).", "PBEsol+U single point with band energies, 2 runs (12 atoms, 160 k-points, spin-polarised): 15 s (bands at 6 k-points) and 23 s (bands at 36 k-points) on 4 vCPUs (AMD EPYC).", "PBEsol+U DFPT permittivity and Born charges with their ground state (12 atoms, 160 k-points, 640-point k-mesh for the field's response in a reduced basis, spin-polarised): 7.0 min on 16 vCPUs (AMD EPYC).", "phono3py and FourPhonon, phonon Boltzmann transport with three-phonon scattering and randomly sampled four-phonon processes, after a fit of force constants to given forces (6 atoms, 2,025 three-phonon q-points): 3.7 min on 16 vCPUs (AMD EPYC).", "Together these used 11 vCPU-hours."]}}